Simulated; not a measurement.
{"formula": "Sc3Pd4Cu", "space_group": "R-3m", "property": "plasma frequency and Fermi velocity", "method": {"name": "r²SCAN", "program": "The DFT code and BoltzTraP2 26.3.1", "known_error": "In our tests on 28 metals, its plasma frequencies missed the measured ones by 13% in the median and were mostly too high, most of all in the magnets Fe and FeSn, at 1.7 and 2.6 times the measured."}, "notes": ["BoltzTraP2 interpolated the bands from 396 irreducible k-points. The sums over the Fermi surface are at 300 K, without spin–orbit coupling. The plasma frequency is Drude's, unscreened. All electrons are taken to have one mean free path λ, which isn't calculated. Correlations that make electrons heavier are left out."], "values": {"plasma_frequency_eV": 5.22, "rms_fermi_velocity_1e5_m_per_s": 5.37, "resistivity_times_mean_free_path_1e-16_ohm_m2": 10.5, "lowest_plasma_frequency_eV": 5.12, "highest_plasma_frequency_eV": 5.41, "resistivity_times_mean_free_path_along_best_axis_1e-16_ohm_m2": 9.88, "resistivity_times_mean_free_path_along_worst_axis_1e-16_ohm_m2": 10.9}, "structure": {"cell": {"a": 4.556, "c": 22.16}, "sites": [["Sc", "3a", 0, 0, 0], ["Sc", "6c", 0, 0, 0.2412], ["Pd", "6c", 0, 0, 0.121], ["Pd", "6c", 0, 0, 0.3755], ["Cu", "3b", 0, 0, 0.5]], "relaxed_in": "r²SCAN", "starting_structure": "a calculated one from the Alexandria database"}, "ground_state": {"method": "r²SCAN", "program": "dft", "energy_above_hull_meV_per_atom": 52, "magnetic_order": "none"}, "notes_on_the_results": {"notes": ["The plasma frequency is 5.12 eV in the ab plane and 5.41 along c, with a root mean square of 5.22. On their own k-mesh, these sums have 0.60 states per eV and atom at the Fermi level.", "The resistivity times λ is 10.9 × 10⁻¹⁶ Ω m² in the ab plane and 9.88 along c, with a harmonic mean of 10.5."]}, "run_times": {"this_property": ["r²SCAN single point with band energies (8 atoms, 392 k-points, bands at 58 k-points): 17 s on 4 vCPUs (AMD EPYC).", "r²SCAN single point with band energies, 4 runs (8 atoms, 392 k-points): from 10 s (bands at 169 k-points) to 15 s (bands at 320 k-points) on 16 vCPUs (AMD EPYC), summing to 53 s.", "BoltzTraP2, band interpolation and Boltzmann transport, 3 runs (8 atoms, 4 bands): from 5 s (396 irreducible k-points) to 7 s (169 irreducible k-points) on 4 vCPUs (AMD EPYC), summing to 18 s.", "Together these used 16 vCPU-minutes."]}}